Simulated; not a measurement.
{"formula": "BaCuScTeSe2", "space_group": "Cmcm", "property": "refractive index and optical absorption", "method": {"name": "r²SCAN+rVV10 by independent particles, moved to HSE06's gap, without excitons, local fields, phonons or spin–orbit coupling", "program": "dft", "known_error": "In our tests on 54 crystals with direct gaps over 1.2 eV, it missed the refractive index measured below the gap by 3% on average, while Abbe numbers were about a quarter too high, and absorption near the edge was often only half the measured."}, "notes": ["If p, d or f levels of Te form a band edge, spin–orbit coupling mixes them, which can brighten a weak or forbidden transition, though not one that parity forbids, and can shrink the spread between polarisations.", "The onsets share the error of HSE06's gap. In our tests on 80 compounds of Cu or Ag, HSE06 missed the measured gap by 0.35 eV on average, and was usually too narrow.", "Coordinates of k are in the reciprocal axes of the conventional cell.", "The remaining notes are on the crystal's structure and ground state.", "r²SCAN+rVV10 puts Cu's and Ag's filled d levels too high, so such a compound's gap is typically 0.6 to 1.1 eV too narrow, and can close."], "caution": "Some of these results are doubtful; see the notes after them.", "structure": {"cell": {"a": 4.112, "b": 14.274, "c": 10.663}, "sites": [["Ba", "4c", 0, 0.2315, 0.25], ["Cu", "4c", 0, 0.5319, 0.25], ["Sc", "4a", 0, 0, 0], ["Te", "4c", 0, 0.9221, 0.25], ["Se", "8f", 0, 0.3766, 0.5576]], "relaxed_in": "r²SCAN+rVV10", "starting_structure": "a calculated one from the Open Quantum Materials Database"}, "values": {"refractive_index_at_long_wavelengths": 2.8, "electronic_permittivity": 7.84, "refractive_index_at_589_nm": 3.34, "refractive_index_at_589_nm_by_polarisation": {"along a": 3.23, "along b": 3.08, "along c": 3.69}, "birefringence_at_long_wavelengths": 0.244, "birefringence_at_589_nm": 0.607, "abbe_number": null, "onset_of_direct_absorption_at_1_per_μm_eV": 2.03, "onset_above_band_gap_eV": 0.97, "onset_of_direct_absorption_at_10_per_μm_eV": 2.42, "direct_absorption_at_589_nm_per_μm": 2.0, "efficiency_of_an_ideal_solar_cell_0.5_μm_thick_by_direct_absorption_percent": 17.2}, "ground_state": {"method": "r²SCAN+rVV10", "program": "dft", "energy_above_hull_meV_per_atom": 40, "magnetic_order": "none"}, "notes_on_the_results": {"notes": ["Every transition is moved up by 0.53 eV, which makes the least direct gap 1.26 eV, as in HSE06. The band gap in HSE06 is 1.07 eV, and without phonons nothing is absorbed between the two.", "The transition across r²SCAN+rVV10's least direct gap, at the zone-boundary point k = (0, 1, 0), is forbidden or nearly so: its Kane energy 2|p|²/m is under 0.01 eV. The first transition at that point whose mean Kane energy is 1 eV or more lies 1.29 eV higher.", "Direct absorption that is under 1 per μm, but can still matter in a thick piece, begins at the least direct gap of 1.26 eV.", "Some polarisation reaches 1 per μm at 1.33 eV, and at 2.08 eV all of them do, a spread of 0.75 eV. By axis, it is first reached at 1.33 eV along a, 2.05 eV along b and 2.08 eV along c. In between, the strongest absorption falls back to 1.7 per μm, at 1.64 eV.", "Up to 8 eV, the mean ε₂, smoothed, has peaks of 9.2 at 3.3 eV, 9.5 at 5.1 eV and 8.9 at 5.9 eV.", "Light of 589 nm lies above the direct gap, so the index there is the real part of a complex one, which we haven't tested and which can change fast with the wavelength. The mean index rises by 0.4273 from 656 to 486 nm, for an Abbe number of 5.5, which doesn't count, since the crystal absorbs at or near those wavelengths.", "Sunlight (AM1.5G) offers 45.0 mA/cm² above the band gap of 1.07 eV, of which a film 500 nm thick on a mirror, with no reflection at its front, absorbs 24.6 by direct transitions. With only the radiative loss of a perfect absorber with that gap, a film's efficiency would be 17.2%.", "Spin–orbit coupling, which is left out, narrows the least direct gap by 0.14 eV, and may move the onsets by as much."]}, "run_times": {"this_property": ["HSE06 single point with band energies (12 atoms, 81 k-points, bands at 3 k-points): 64 s on 16 vCPUs (AMD EPYC).", "HSE06 single point (12 atoms, 81 k-points): 3.2 min on 16 vCPUs (AMD EPYC).", "r²SCAN+rVV10 single point with independent-particle optics, 2 runs (12 atoms, 120 k-points): 43 s (1 k-point for the optics, 39 empty bands) and 12 min (77 empty bands) on 4 vCPUs (AMD EPYC).", "Together these used 2.0 vCPU-hours."]}}